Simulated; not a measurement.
{"formula": "Rb3La2NpTe6", "space_group": "C2/m", "property": "band gap", "method": {"name": "HSE06, without phonons or spin–orbit coupling", "program": "dft", "known_error": "We have no test on such magnets, and in our tests on four magnetic dioxides of actinides HSE06 missed the measured gap by 0.3 eV on average."}, "notes": ["The least direct gap is taken within one spin.", "Spin–orbit coupling, which is left out, splits a partly filled f shell, and may change this gap markedly.", "Coordinates of k are in the reciprocal axes of the conventional cell.", "The remaining notes are on the crystal's structure and ground state.", "A partly filled 5f shell has several states in r²SCAN, and a calculation can end in one that is up to 0.1 eV per atom above the lowest, with another gap and another ranking of the magnetic orders.", "The ground state's moments on neptunium are the spins alone, without the orbital moments that spin–orbit coupling brings. The real moments on neptunium, and their order, may be quite different, or they may vanish.", "r²SCAN+rVV10 can choose the wrong magnetic order, or give one to a crystal that really has none."], "caution": "The crystal's structure or ground state is in some doubt; see the notes after the results.", "values": {"band_gap_eV": 1.82, "gap_type": "indirect", "valence_top_at": "Γ", "conduction_bottom_at": "zone-boundary point k = (0, 1, 0)", "least_direct_gap_eV": 2.24, "least_direct_gap_at": "zone-boundary point k = (0.5, 0.5, −0.5)", "band_gap_with_spin_orbit_eV": null}, "structure": {"cell": {"a": 8.111, "b": 14.023, "c": 8.84, "beta": 107.73}, "sites": [["Rb", "2a", 0, 0, 0], ["Rb", "4g", 0, 0.3318, 0], ["La", "4h", 0, 0.1663, 0.5], ["Np", "2d", 0, 0.5, 0.5], ["Te", "4i", 0.2412, 0, 0.7092], ["Te", "8j", 0.2341, 0.3359, 0.7087]], "relaxed_in": "r²SCAN+rVV10", "starting_structure": "a calculated one from the Alexandria database"}, "ground_state": {"method": "r²SCAN+rVV10", "program": "dft", "energy_above_hull_meV_per_atom": 1, "band_gap_eV": 1.24, "band_gap_with_spin_orbit_eV": 0.96, "magnetic_order": "ferromagnetic", "kind_of_order_is_decided_in_this_method": false}, "notes_on_the_results": {"notes": ["Both edges belong to the majority spin.", "HSE06 with spin–orbit coupling isn't set up here for magnets. The change that the coupling makes in r²SCAN+rVV10 would leave a gap of 1.54 eV, but what it does to this partly filled shell there needn't hold in HSE06.", "The remaining notes are on the crystal's structure and ground state.", "The magnetic order is undecided, since the lowest states are too close to rank with confidence. The spins lie 8.1 Å or more apart and hardly couple, so they would be paramagnetic at all but the lowest temperatures.", "The gap depends on the order: in r²SCAN+rVV10 and on the same k-points, another state, with opposed spins and no net moment, has a gap that is 0.13 eV wider.", "A run with spin–orbit coupling can settle in several states, so it was started both afresh and from the saved density of a run without the coupling. The start from the density gives the values with the coupling, since it ended 184 meV per Np atom below the fresh start, which had a gap of 0.73 eV. The run without the coupling on the same k-mesh was started from the saved density too, since a fresh one doesn't reliably find the ground state. These starts can't rule out a still lower state. Each run that read the density was on the DFT code, and its time includes a repeat of the run that saved it."]}, "run_times": {"this_property": ["HSE06 single point with band energies, 2 runs (12 atoms, 18 k-points, bands at 6 k-points, spin-polarised): 13 to 39 min each on 16 vCPUs (Intel Xeon).", "PBEsol+U single point, 3 runs (12 atoms, 6 k-points, spin-polarised): 20 s to 2.4 min each on 4 vCPUs (Intel Xeon), summing to 3.4 min.", "PBEsol+U search for the lowest filling of the orbitals (12 atoms, 6 k-points, spin-polarised, light settings): 83 s on 4 vCPUs (Intel Xeon).", "Together these used 14 vCPU-hours."]}}